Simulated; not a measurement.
{"material": "amorphous SiO₂/largely crystalline HfO₂ with an oxide layer of In, at 3.6×10¹⁴ cations/cm²", "family": "thinner and thicker dipole layers between amorphous silica and largely crystalline hafnia", "design": {"dopant": "In", "codopant": null, "share": 50, "cations": 4}, "added_cations_1e14_per_cm2": {"In": 3.63}, "method": "Learned potentials made this structure. NEP89 quenched the two films, and PET-MAD relaxed them, and then, with every mass set to 25 u, melted the middle of the stack at 5000 K, held it at 3200 K for 4.5 ps, cooled it to 1400 K in 9 ps and then to 100 K, and relaxed it. r²SCAN at 500 eV (PAW, Γ point, dipole correction) then relaxed it for up to 12 steps, towards 0.12 eV/Å. Atoms tagged 0 stayed where the potentials put them, and those tagged 2 moved as one body. The undoped stacks' and crystalline oxides' values were calculated beforehand in the DFT code, with the same PAW files. A threshold shift is the vacuum step of a blank, which is the same stack with a layer of HfO₂, less this stack's. The blank's layer has as many cations as this one. What HSE06 adds to the blank is taken from a blank with eight. No cell was tested for whether bonds still join the silica to the hafnia.", "check_against_measurements": "At this dose the method failed its check. With La, Al and Y, mean shifts from the blank were 0.165 V off, where predicting no shift gives 0.166, though the three came out in the measured order. From the stack with no layer, which wasn't the check's zero, they were 0.05 V off. The measured values were interpolated or scaled from other doses, and the other elements and quantities are unchecked at this one. No measured shift was compared for In.", "limits": "There is no silicon channel, gate metal or fixed charge, and the layer was put at the interface by hand. The potentials have no explicit long-range electrostatics. PET-MAD's energies favour large dipoles more than r²SCAN's do, so it probably exaggerates differences between layers. The slab's free faces can set its gap. The melt's height is fixed by an assumed volume for each oxide, which the added thickness mostly repeats.", "note": "This is one small glass. Its step scatters from glass to glass by 0.6 to 1.2 V, depending on the layer, so only the mean of many is a prediction. A state's shares are as the DFT code divides it among the atoms, and another division would give other shares.", "zero_of_the_shifts": "The blank only adds HfO₂ to HfO₂, which should shift nothing, yet its vacuum step lies 0.21 ± 0.05 V from that of the stack with no layer, for an unknown cause. So the zero of these shifts is unsure by about that much, and those from the blank were mostly more negative than the measured ones. This layer's mean shift is negative from the blank and positive from the stack with no layer, so the calculation doesn't show which way it moves a threshold.", "threshold_shift_of_all_cells_V": {"mean": -0.152, "standard_error": 0.062, "cells": 127, "mean_from_the_stack_with_no_layer": 0.06}, "r2SCAN": {"vacuum_step_hafnia_less_silica_eV": -1.269, "slab_gap_eV": 2.898, "highest_filled_state_shares": {"O": 0.95, "Si": 0.01, "Hf": 0.03, "In": 0.0}, "lowest_empty_state_shares": {"O": 0.55, "Si": 0.05, "Hf": 0.03, "In": 0.37}, "threshold_shift_V": -0.074, "largest_force_left_eV_per_angstrom": 0.109, "dopants": {"In": {"effective_coordination_number": 4.03, "oxygen_bond_angstrom": 2.081, "share_of_its_oxygens_on_Si": 0.62, "share_of_its_oxygens_on_Hf": 0.54}}, "Si_O_Si_bridges": 42, "oxygens_on_one_Si": 12, "O_O_bonds": 0}, "structure_from_the_learned_potentials": {"cell_angstrom": [10.5, 10.5, 27.0], "elements": "O O O O O Si Si O Si Si Si O Si Si O O O Si O Si Si O O Si Si Si O O O O O Si O O O O O O O O Si O O O Si O O O O O O O O Si O O O Si Si O Si Si Si O Si O Si O O O O O Hf O O O Hf O Hf O O O O O O O Hf O O O Hf Hf O O O O Hf O O O O O O Hf Hf O Hf O Hf O O Hf O O Hf Hf O O Hf O Hf O Hf O Hf O Hf O O Hf O Hf O O Hf O O O O O O O Hf Hf O O In O O In O In O In", "tags": "1010110000001111001011010011000100110011101000010101110010110100101101102112222212121122122122212121111111122221112221122112111222121212212112111111111111", "positions_angstrom": [[10.115, 8.139, 11.47], [6.463, 9.793, 5.349], [8.947, 8.768, 13.75], [7.145, 3.904, 5.73], [4.897, 2.896, 11.061], [9.463, 0.83, 9.156], [5.062, 9.721, 6.187], [4.737, 3.018, 6.273], [2.286, 0.317, 6.267], [1.471, 7.931, 7.536], [6.609, 5.971, 8.622], [3.157, 4.156, 8.003], [2.148, 4.911, 12.046], [8.733, 7.949, 12.372], [1.136, 8.082, 9.137], [0.691, 4.243, 11.993], [5.326, 6.929, 8.248], [5.747, 4.28, 6.465], [5.169, 2.562, 14.027], [3.699, 2.698, 7.463], [0.66, 8.905, 10.44], [3.062, 3.912, 13.008], [3.79, 0.089, 5.631], [4.203, 3.919, 14.137], [8.681, 3.822, 6.298], [6.807, 9.943, 8.616], [10.319, 10.229, 9.996], [4.728, 9.35, 12.175], [4.597, 8.189, 6.077], [6.177, 4.528, 8.016], [0.676, 4.201, 8.642], [3.896, 2.046, 10.161], [8.748, 3.639, 7.918], [8.982, 10.395, 5.41], [9.707, 1.97, 14.09], [6.808, 5.804, 10.242], [1.889, 9.407, 6.978], [8.011, 6.479, 7.902], [9.731, 2.264, 9.873], [7.841, 0.609, 9.183], [2.159, 4.098, 9.297], [4.516, 2.015, 8.682], [6.384, 7.347, 15.885], [9.978, 0.842, 7.626], [9.97, 1.032, 6.01], [5.452, 10.163, 7.726], [8.366, 7.775, 5.587], [2.387, 2.646, 10.013], [2.732, 6.909, 7.283], [2.026, 9.133, 11.304], [0.962, 0.732, 5.403], [3.479, 9.174, 14.782], [3.706, 0.516, 10.597], [3.281, 10.049, 11.788], [9.45, 2.54, 5.651], [2.49, 1.681, 7.14], [8.524, 6.33, 12.294], [7.912, 9.303, 5.928], [6.232, 9.591, 11.592], [6.136, 9.465, 9.987], [9.066, 6.73, 6.642], [8.003, 5.249, 11.202], [4.341, 6.862, 6.938], [4.889, 5.607, 6.033], [2.29, 10.188, 14.447], [9.337, 5.275, 5.96], [9.73, 3.736, 9.184], [6.953, 0.442, 12.302], [0.046, 7.358, 6.972], [2.574, 5.128, 10.46], [9.184, 4.859, 10.189], [7.828, 9.237, 7.562], [9.538, 9.055, 20.111], [1.479, 5.51, 17.812], [3.827, 3.654, 15.766], [0.151, 0.305, 19.832], [6.87, 7.304, 21.202], [5.718, 2.055, 21.641], [4.279, 2.053, 20.122], [2.91, 9.046, 21.584], [6.771, 5.651, 17.763], [0.466, 5.555, 21.647], [7.803, 3.92, 12.19], [5.719, 5.558, 21.641], [1.209, 7.178, 15.951], [6.983, 0.753, 15.517], [6.871, 3.805, 21.207], [2.909, 5.55, 21.595], [1.503, 9.17, 17.527], [0.152, 3.803, 19.835], [9.536, 2.055, 20.114], [2.561, 7.243, 17.558], [2.873, 0.303, 19.636], [5.399, 3.803, 19.825], [2.91, 2.045, 21.6], [6.695, 9.241, 17.462], [9.537, 5.555, 20.11], [2.373, 6.403, 12.608], [0.467, 2.052, 21.651], [3.975, 8.958, 17.956], [4.423, 0.359, 16.311], [1.476, 1.995, 17.731], [9.194, 3.801, 15.981], [5.463, 2.083, 16.2], [10.47, 5.48, 16.353], [6.762, 2.003, 17.776], [10.452, 8.88, 16.302], [5.4, 7.301, 19.816], [4.282, 5.551, 20.121], [2.876, 7.291, 19.636], [8.158, 2.059, 21.579], [7.743, 7.422, 17.515], [10.302, 5.684, 14.297], [4.027, 5.4, 17.931], [1.619, 7.3, 21.22], [1.617, 3.8, 21.227], [8.126, 3.805, 19.622], [5.032, 5.276, 14.227], [5.337, 5.618, 16.234], [8.126, 0.309, 19.622], [6.867, 0.306, 21.205], [9.262, 5.463, 18.006], [2.778, 0.412, 17.521], [8.158, 9.056, 21.572], [2.609, 3.774, 17.504], [1.19, 3.799, 15.956], [7.94, 0.353, 17.465], [2.874, 3.793, 19.643], [0.468, 9.053, 21.648], [4.283, 9.051, 20.113], [9.215, 7.292, 16.189], [1.619, 0.301, 21.223], [1.816, 0.759, 15.594], [0.154, 7.306, 19.826], [7.861, 3.853, 17.537], [5.719, 9.055, 21.634], [8.158, 5.559, 21.574], [9.228, 9.094, 17.997], [8.129, 7.303, 19.619], [9.511, 0.19, 16.011], [6.457, 3.868, 16.072], [5.397, 0.305, 19.82], [0.032, 2.135, 16.191], [4.973, 8.858, 16.166], [7.286, 8.425, 11.87], [2.681, 0.394, 13.041], [9.764, 3.916, 13.386], [9.306, 2.056, 17.882], [4.034, 2.184, 17.938], [1.106, 7.256, 13.802], [0.919, 9.263, 14.344], [6.334, 2.449, 12.328], [3.896, 7.117, 16.125], [8.439, 0.284, 14.063]]}, "structure_after_r2SCAN": {"cell_angstrom": [10.5, 10.5, 27.0], "elements": "O O O O O Si Si O Si Si Si O Si Si O O O Si O Si Si O O Si Si Si O O O O O Si O O O O O O O O Si O O O Si O O O O O O O O Si O O O Si Si O Si Si Si O Si O Si O O O O O Hf O O O Hf O Hf O O O O O O O Hf O O O Hf Hf O O O O Hf O O O O O O Hf Hf O Hf O Hf O O Hf O O Hf Hf O O Hf O Hf O Hf O Hf O Hf O O Hf O Hf O O Hf O O O O O O O Hf Hf O O In O O In O In O In", "tags": "1010110000001111001011010011000100110011101000010101110010110100101101102112222212121122122122212121111111122221112221122112111222121212212112111111111111", "positions_angstrom": [[9.983, 8.089, 11.382], [6.463, 9.793, 5.349], [8.903, 8.663, 13.73], [7.145, 3.904, 5.73], [4.812, 2.765, 11.109], [9.444, 0.829, 9.148], [5.062, 9.721, 6.187], [4.737, 3.018, 6.273], [2.286, 0.317, 6.267], [1.471, 7.931, 7.536], [6.609, 5.971, 8.622], [3.157, 4.156, 8.003], [2.128, 4.816, 12.072], [8.651, 7.87, 12.348], [1.118, 8.072, 9.128], [0.672, 4.141, 11.998], [5.326, 6.929, 8.248], [5.747, 4.28, 6.465], [5.127, 2.422, 14.054], [3.699, 2.698, 7.463], [0.58, 8.866, 10.426], [3.026, 3.813, 13.043], [3.79, 0.089, 5.631], [4.161, 3.779, 14.175], [8.681, 3.822, 6.298], [6.807, 9.943, 8.616], [10.273, 10.208, 9.978], [4.644, 9.275, 12.114], [4.597, 8.189, 6.077], [6.177, 4.528, 8.016], [0.676, 4.201, 8.642], [3.838, 1.963, 10.142], [8.748, 3.639, 7.918], [8.982, 10.395, 5.41], [9.649, 1.841, 14.109], [6.804, 5.781, 10.236], [1.889, 9.407, 6.978], [8.011, 6.479, 7.902], [9.732, 2.254, 9.867], [7.818, 0.631, 9.164], [2.156, 4.07, 9.295], [4.516, 2.015, 8.682], [6.337, 7.197, 15.934], [9.978, 0.842, 7.626], [9.97, 1.032, 6.01], [5.452, 10.163, 7.726], [8.366, 7.775, 5.587], [2.348, 2.59, 9.954], [2.732, 6.909, 7.283], [1.918, 9.072, 11.331], [0.962, 0.732, 5.403], [3.447, 9.055, 14.811], [3.583, 0.435, 10.559], [3.195, 9.976, 11.775], [9.45, 2.54, 5.651], [2.49, 1.681, 7.14], [8.491, 6.249, 12.309], [7.912, 9.303, 5.928], [6.166, 9.509, 11.592], [6.162, 9.428, 9.981], [9.066, 6.73, 6.642], [7.976, 5.184, 11.2], [4.341, 6.862, 6.938], [4.889, 5.607, 6.033], [2.238, 10.041, 14.462], [9.337, 5.275, 5.96], [9.733, 3.725, 9.184], [6.877, 0.345, 12.326], [0.046, 7.358, 6.972], [2.581, 5.05, 10.495], [9.177, 4.832, 10.198], [7.828, 9.237, 7.562], [9.457, 8.891, 20.154], [1.407, 5.359, 17.852], [3.766, 3.505, 15.792], [0.069, 0.141, 19.875], [6.788, 7.14, 21.245], [5.637, 1.891, 21.684], [4.197, 1.889, 20.165], [2.829, 8.882, 21.627], [6.707, 5.495, 17.803], [0.384, 5.391, 21.69], [7.767, 3.832, 12.152], [5.637, 5.394, 21.684], [1.151, 7.021, 15.986], [6.913, 0.571, 15.552], [6.789, 3.641, 21.25], [2.827, 5.386, 21.638], [1.441, 9.015, 17.564], [0.07, 3.639, 19.878], [9.454, 1.891, 20.157], [2.504, 7.086, 17.594], [2.792, 0.139, 19.679], [5.317, 3.639, 19.868], [2.828, 1.881, 21.643], [6.631, 9.082, 17.524], [9.455, 5.391, 20.153], [2.317, 6.307, 12.653], [0.385, 1.888, 21.694], [3.908, 8.793, 17.994], [4.366, 0.2, 16.388], [1.406, 1.833, 17.769], [9.129, 3.638, 16.031], [5.399, 1.918, 16.24], [10.404, 5.317, 16.398], [6.689, 1.825, 17.814], [10.395, 8.731, 16.341], [5.318, 7.137, 19.859], [4.2, 5.387, 20.164], [2.794, 7.127, 19.679], [8.076, 1.895, 21.622], [7.688, 7.261, 17.552], [10.234, 5.517, 14.338], [3.956, 5.239, 17.969], [1.537, 7.136, 21.264], [1.535, 3.636, 21.27], [8.045, 3.641, 19.665], [5.017, 5.12, 14.27], [5.284, 5.471, 16.277], [8.044, 0.145, 19.665], [6.786, 0.142, 21.248], [9.19, 5.308, 18.046], [2.707, 0.252, 17.562], [8.076, 8.892, 21.615], [2.546, 3.621, 17.545], [1.132, 3.64, 15.998], [7.872, 0.185, 17.51], [2.792, 3.629, 19.686], [0.386, 8.889, 21.691], [4.202, 8.887, 20.156], [9.157, 7.145, 16.216], [1.537, 0.137, 21.266], [1.759, 0.595, 15.629], [0.073, 7.142, 19.87], [7.796, 3.686, 17.582], [5.637, 8.891, 21.678], [8.077, 5.395, 21.617], [9.17, 8.94, 18.03], [8.047, 7.139, 19.662], [9.449, 0.034, 16.03], [6.384, 3.702, 16.142], [5.315, 0.141, 19.863], [-0.028, 1.979, 16.237], [4.921, 8.71, 16.207], [7.168, 8.309, 11.911], [2.628, 0.282, 13.069], [9.742, 3.77, 13.372], [9.239, 1.886, 17.922], [3.96, 2.037, 17.975], [0.998, 7.101, 13.838], [0.872, 9.114, 14.372], [6.287, 2.373, 12.347], [3.845, 6.971, 16.166], [8.38, 0.164, 14.091]]}, "run_times": ["melt and quench of 2 cells with the learned potential PET-MAD, 64 runs (154 atoms): 1,990 to 5,156 s each on 4 vCPUs (AMD EPYC, Intel Xeon).", "r²SCAN relaxation, 127 runs (154 atoms): 94 to 569 s each on 16 vCPUs (AMD EPYC, Intel Xeon).", "HSE06 single point, 4 runs (154 atoms): 332 to 412 s each on 16 vCPUs (AMD EPYC)."]}